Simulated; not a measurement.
{"formula": "ReOF4", "space_group": "C2/c", "property": "surface energy and band edges", "of": {"face": "(2 0 -1)", "termination": "F, with OF at 0.31 Å beneath it as cut"}, "method": {"name": "r²SCAN+rVV10 on a slab, with HSE06 for the band edges that are marked so", "program": "dft", "known_error": "Magnets with a gap are untested, and on ten faces of other crystals ionisation energies were on average 0.8 eV too low in r²SCAN and 0.4 eV off in HSE06, and up to 1.7 and 1.1 too low."}, "notes": ["The slab was started in the crystal's magnetic order, and no other was tried at the face.", "Layers, chains or molecules can stay where the learned potential left them, with forces under the limit, so the outer atoms' moves are unsure.", "The moments are sizes, for each element's outermost atoms, however deep those lie. Each is within a sphere whose radius is about 0.4 of its atom's shortest bond, so a change in that bond at the face changes the value by that alone.", "The cut breaks 2.7 Re–F (1.86 Å) bonds per nm², for the two new faces together.", "The slab's atoms weren't shaken in DFT, so any distortion that orders the orbitals at the face may have been missed. In our tests with a U on six faces whose ions have a choice of orbitals, shaking lowered two surface energies, by 12 and 23%.", "The slab is bare and stoichiometric. A learned potential (PET-OMat) chose its cut and starting positions, from which r²SCAN+rVV10 relaxed it, with its middle held. A reconstruction may have been missed.", "The remaining notes are on the crystal's structure and ground state.", "Without a U, the gap in r²SCAN+rVV10 of a compound with moments on an open d shell can be several times too narrow.", "With spin–orbit coupling a gap in r²SCAN+rVV10 is usually too narrow, so it needn't be nearer the real one than the gap without.", "The magnetic orders were compared without spin–orbit coupling, which is strong on Re, and can change which is lowest.", "r²SCAN+rVV10 can choose the wrong magnetic order, or give one to a crystal that really has none."], "caution": "Some of these results are doubtful; see the notes after them.", "values": {"surface_energy_J_per_m2": 0.14, "ionisation_energy_eV": 7.19, "electron_affinity_eV": 5.62, "ionisation_energy_hse06_eV": 8.35, "electron_affinity_hse06_eV": 5.28, "gap_at_face_eV": 1.57, "tensile_surface_stress_averaged_over_directions_N_per_m": 0.1, "outer_atoms_move_out_from_slab_middle_A": {"F": -0.76}, "moment_within_spheres_of_topmost_atoms_μB": {"Re": 0.34}, "their_moment_within_spheres_in_the_crystal_μB": {"Re": 0.34}}, "structure": {"cell": {"a": 18.203, "b": 5.491, "c": 14.286, "beta": 113.59}, "sites": [["Re", "8f", 0.1102, 0.0867, 0.181], ["Re", "8f", 0.136, 0.4126, 0.8921], ["O", "8f", 0.1309, 0.1284, 0.6152], ["O", "8f", 0.1772, 0.375, 0.4782], ["F", "8f", 0.0015, 0.1453, 0.1084], ["F", "8f", 0.0373, 0.3544, 0.8973], ["F", "8f", 0.0794, 0.3862, 0.2739], ["F", "8f", 0.0794, 0.1123, 0.7715], ["F", "8f", 0.1306, 0.3662, 0.1231], ["F", "8f", 0.1724, 0.1302, 0.9676], ["F", "8f", 0.2096, 0.3591, 0.834], ["F", "8f", 0.2051, 0.1409, 0.2941]], "relaxed_in": "r²SCAN+rVV10", "starting_structure": "a measured one from the Crystallography Open Database", "slab": {"atoms": 144, "thickness_A": 26.4, "surface_cell": {"a": 5.49, "b": 13.8, "gamma": 78.5}}}, "ground_state": {"method": "r²SCAN+rVV10", "program": "dft", "energy_above_hull_meV_per_atom": 0, "magnetic_order": "antiferromagnetic", "kind_of_order_is_decided_in_this_method": false}, "notes_on_the_results": {"notes": ["Relaxing moves F atoms by up to 2.8 Å, so the values are of a face that has rearranged, and may no longer end as it was cut.", "The values leave out spin–orbit coupling, which takes the crystal's gap from 1.57 to 1.46 eV, and can move both band edges.", "Another cut of this face gives 0.14 J/m².", "The remaining notes are on the crystal's structure and ground state.", "Its volume ends 8% smaller than in the measured structure from which it began. The calculation leaves out thermal and zero-point expansion.", "The magnetic order is undecided, since the lowest states are too close to rank with confidence.", "The ground state's band edges weren't searched for again with spin–orbit coupling, so its gap with that may be too wide."]}, "run_times": {"this_property": ["The learned potential PET-OMat, first guess at the structure, which DFT may not use (48 atoms): 11 s on 4 vCPUs (Intel Xeon).", "The learned potential PET-OMat, screening and relaxations of candidate slabs, 4 runs: from 2.8 min (at most 96 atoms, 1 face) to 12 min (at most 200 atoms, 8 faces) on 16 vCPUs, summing to 26 min.", "r²SCAN+rVV10 relaxation in a fixed cell, 12 runs (spin-polarised, cell with vacuum): from 48 s (48 atoms, 9 k-points, 8 steps) to 10 min (96 atoms, 9 k-points, 21 steps) on 16 vCPUs, summing to 49 min.", "r²SCAN+rVV10 single point, 22 runs (spin-polarised): from 20 s (96 atoms, 3 k-points, cell with vacuum) to 5.7 min (144 atoms, 8 k-points, cell with vacuum) on 16 vCPUs, summing to 41 min.", "r²SCAN+rVV10 single point with band energies, 7 runs (spin-polarised): from 34 s (48 atoms, 16 k-points, bands at 1 k-point) to 15 min (144 atoms, 8 k-points, bands at 18 k-points, cell with vacuum) on 16 vCPUs (Intel Xeon), summing to 57 min.", "HSE06 single point with band energies (48 atoms, 16 k-points, bands at 1 k-point, spin-polarised): 2.3 min on 32 vCPUs (Intel Xeon).", "HSE06 single point, 6 runs (spin-polarised, cell with vacuum): from 2.8 min (48 atoms, 9 k-points) to 7.0 min (96 atoms, 3 k-points) on 16 vCPUs, summing to 27 min.", "Together these used 55 vCPU-hours.", "These runs were for 6 cuts of its faces together."]}}